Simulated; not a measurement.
{"formula": "CaAuGa4", "space_group": "Cmcm", "property": "Mössbauer parameters", "of": {"nucleus": "197Au"}, "method": {"name": "r²SCAN", "program": "dft", "known_error": "Those of linear gold(I) were 11 to 38% too small, and those of square-planar gold(III) up to 1.9 mm/s off, most of all where the measured one is near zero."}, "notes": ["Spin–orbit coupling is left out, which can move the gradients at and beside Au. In our tests it moved some heavy elements' by next to nothing, and Bi's in Bi₂Se₃ by over half.", "The line was fitted to shifts from −1.47 to +2.45 mm/s, so one outside that range may be further off."], "values": {"sites": {"Au": {"isomer_shift_mm_per_s": null, "quadrupole_splitting_mm_per_s": 0.49, "Vzz_1e21_V_per_m2": 4.62, "asymmetry": 0.09, "Vzz_axis": "along c"}}}, "structure": {"cell": {"a": 4.317, "b": 15.527, "c": 6.864}, "sites": [["Ca", "4c", 0, 0.3717, 0.25], ["Au", "4c", 0, 0.7217, 0.25], ["Ga", "4a", 0, 0, 0], ["Ga", "4c", 0, 0.5565, 0.25], ["Ga", "8f", 0, 0.1715, 0.0509]], "relaxed_in": "r²SCAN", "starting_structure": "a calculated one from the Alexandria database"}, "ground_state": {"method": "r²SCAN", "program": "dft", "energy_above_hull_meV_per_atom": 70, "magnetic_order": "none"}, "notes_on_the_results": {"notes": ["The parameters are for atoms at rest. Velocities are for the γ ray of 77.3 keV. The splitting has the sign of eQVzz, for the ground level's tabulated quadrupole moment Q of +547 mb (Stone, IAEA, INDC(NDS)-0833, 2021).", "At Au the isomer shift comes out as +3.92 mm/s.", "At Au, a coarser mesh of k-points changes the quadrupole splitting by 0.04 mm/s.", "By Löwdin's projections in the DFT code, Au's d orbitals hold 9.50 electrons, and dxy + dx²−y² − (dxz + dyz)/2 − dz² is −0.02, with z along the axis of Vzz. These counts move charge from anions to cations, so they compare only between sites with like neighbours, and to about 0.03 electron. A positive imbalance makes Vzz more positive, but uneven p orbitals, which aren't counted, often outweigh it.", "The isomer shift is against a source in Pt, from the density at the nucleus by a straight line that is fitted to the measured shifts of 12 sites. It misses those by nearly a fifth of their range, so the shift isn't given as a value."]}, "run_times": {"this_property": ["r²SCAN single point with electric field gradients (12 atoms, 800 k-points): 73 s on 4 vCPUs (Intel Xeon).", "r²SCAN single point with electric field gradients on a coarser k-mesh as a check (12 atoms, 384 k-points): 32 s on 4 vCPUs (Intel Xeon).", "r²SCAN single point (12 atoms, 384 k-points): 45 s on 4 vCPUs (AMD EPYC).", "Together these used 10 vCPU-minutes."]}}